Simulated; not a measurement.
{"formula": "Cs2OsCl5F", "space_group": "I4mm", "property": "Mössbauer parameters", "of": {"nucleus": "189Os"}, "method": {"name": "r²SCAN+rVV10", "program": "dft", "known_error": "These runs use the DFT code's usual PAW data, as the ground state did."}, "notes": ["The parameters are for atoms at rest. Velocities are for the γ ray of 36.2 keV. The coupling is eQVzz, for the ground level's tabulated quadrupole moment Q of +860 mb (Stone, IAEA, INDC(NDS)-0833, 2021).", "The hyperfine field rests on the calculated magnetic order, leaves out its orbital and dipolar parts, which can be as large, and isn't given as a value. It has hardly been tested at this nucleus, and may be several times off.", "The isomer shift is against a source of ¹⁸⁹Ir, from the density at the nucleus by a straight line that is fitted to the measured shifts of 5 sites. So few sites, none of them in an alloy, make the known error itself unsure, and three of them are complex ions, which we calculated in salts of our own choice. We haven't compared this nucleus's calculated couplings with measured ones.", "Spin–orbit coupling is left out, which can move the gradients at and beside Os. In our tests it moved some heavy elements' by next to nothing, and Bi's in Bi₂Se₃ by over half.", "The gradients are those of the magnetic state, whose order, uneven filling of the orbitals or slight distortion can give a site a gradient or an asymmetry that the structure's symmetry forbids.", "The gradient at Os depends on how its open d shell is filled, which spin–orbit coupling, left out here, can change. In our tests on four salts of Fe with nearly degenerate d orbitals, the splittings were mostly 1.6 to 3 times too large.", "The remaining notes are on the crystal's structure and ground state.", "Without a U, the gap in r²SCAN+rVV10 of a compound with moments on an open d shell can be several times too narrow.", "With spin–orbit coupling a gap in r²SCAN+rVV10 is usually too narrow, so it needn't be nearer the real one than the gap without.", "The magnetic orders were compared without spin–orbit coupling, which is strong on Os, and can change which is lowest.", "r²SCAN+rVV10 can choose the wrong magnetic order, or give one to a crystal that really has none."], "caution": "The crystal's structure or ground state is in some doubt; see the notes after the results.", "structure": {"cell": {"a": 7.171, "c": 9.9}, "sites": [["Cs", "4b", 0, 0.5, 0], ["Os", "2a", 0, 0, 0.2459], ["Cl", "2a", 0, 0, 0.0132], ["Cl", "8c", 0.2325, 0.2325, 0.2509], ["F", "2a", 0, 0, 0.4396]], "relaxed_in": "r²SCAN+rVV10", "starting_structure": "a calculated one from the Alexandria database"}, "values": {"sites": {"Os": {"isomer_shift_mm_per_s": 0.95, "quadrupole_coupling_mm_per_s": 21.46, "Vzz_1e21_V_per_m2": 30.1, "asymmetry": 0, "Vzz_axis": "along c (towards a neighbouring F)", "contact_hyperfine_field_T": null}}}, "ground_state": {"method": "r²SCAN+rVV10", "program": "dft", "energy_above_hull_meV_per_atom": 5, "magnetic_order": "antiferromagnetic"}, "notes_on_the_results": {"notes": ["At Os the calculation gives a contact hyperfine field of size 67.2 T.", "By Löwdin's projections in the DFT code, Os's d orbitals hold 6.22 electrons, and dxy + dx²−y² − (dxz + dyz)/2 − dz² is +0.78, with z along the axis of Vzz. These counts move charge from anions to cations, so they compare only between sites with like neighbours, and to about 0.03 electron. A positive imbalance makes Vzz more positive, but uneven p orbitals, which aren't counted, often outweigh it.", "The remaining notes are on the crystal's structure and ground state.", "By the formula's charges, its Os has four 5d electrons, and in an octahedron spin–orbit coupling usually leaves such an ion with no moment (J = 0). So the real crystal may well have no moments on Os, and no order of them. In our tests K₂OsBr₆ and Ba₂YIrO₆ kept their moments even with the coupling, though both are really non-magnetic (Warzanowski et al., doi:10.1103/PhysRevB.108.125120, 2023; and Hammerath et al., arXiv:1707.06027, 2017)."]}, "run_times": {"this_property": ["r²SCAN+rVV10 single point with electric field gradients (18 atoms, 72 k-points, spin-polarised): 93 s on 4 vCPUs (Intel Xeon).", "r²SCAN+rVV10 single point (18 atoms, 72 k-points, spin-polarised): 60 s on 16 vCPUs (Intel Xeon).", "Together these used 22 vCPU-minutes."]}}